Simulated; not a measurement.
{"formula": "CeHPo", "space_group": "P-6m2", "property": "magnetic ordering temperature, exchange couplings and magnons", "method": {"name": "r²SCAN linear response, with a classical Monte Carlo", "program": "The DFT code and UppASD 6.0.2", "known_error": "Our tests had too few crystals with such spins to give its error."}, "notes": ["These values belong to the calculated collinear order, which may well not be the real one, and another order would have others.", "The spins are turned slightly, with all the electrons free to relax, and the energy is mapped on E = −Σ J e·e over pairs of unit vectors, so a positive J favours parallel spins.", "The response is on a k-mesh of 108 points, with 132 empty bands and a smearing of 0.05 eV.", "The Curie–Weiss temperature is much rougher than an ordering temperature, and can have the wrong sign where couplings compete.", "With the same couplings, quantum spins S would have mean-field and Curie–Weiss temperatures (S + 1)/S times as large as these classical ones.", "The remaining notes are on the crystal's structure and ground state.", "Nearly all the compounds of Po from which the hull is built are copies of like elements' compounds, so a missing competing phase is likelier than usual.", "r²SCAN leaves the 4f electron of trivalent Ce at the Fermi level, which can make an insulator a metal. A partly filled 4f shell has several states in r²SCAN, and a calculation can end in one that is up to 0.1 eV per atom above the lowest.", "Beside the open 4f shell of trivalent Ce, Eu or Yb, the gap in r²SCAN usually opens at the 4f levels, and was 4 to 8 times too narrow in our tests on five oxides.", "r²SCAN can choose the wrong magnetic order, or give one to a crystal that really has none."], "caution": "Some of these results are doubtful; see the notes after them.", "structure": {"cell": {"a": 4.235, "c": 4.529}, "sites": [["Ce", "1a", 0, 0, 0], ["H", "1c", "1/3", "2/3", 0], ["Po", "1f", "2/3", "1/3", 0.5]], "relaxed_in": "r²SCAN", "starting_structure": "a guess, made by putting other elements into another crystal's structure, with its cell estimated from like compounds, by learned potentials and a fit to DFT's volumes"}, "values": {"neel_temperature_K": null}, "ground_state": {"method": "r²SCAN", "program": "dft", "energy_above_hull_meV_per_atom": 0, "magnetic_order": "antiferromagnetic", "kind_of_order_is_decided_in_this_method": false}, "notes_on_the_results": {"notes": ["Because of the f moments of Ce, none of the figures below is given as a value.", "In this calculation it is an insulator. Its spins are Ce 1.00 μB, with what they induce around them. Spin–orbit coupling is left out, and the functional describes the f moments of Ce badly, so what follows may be far from the truth.", "The chief couplings in meV, each with the first atom's number of such neighbours and how their spins lie: Ce–Ce +1.00 (2 at 4.24 Å, parallel), +0.71 (2 at 4.24 Å, opposed), +0.01 (2 at 4.24 Å, opposed), +0.30 (2 at 4.53 Å, parallel), +0.13 (4 at 6.20 Å, parallel), −0.05 (4 at 6.20 Å, opposed), +0.04 (4 at 6.20 Å, opposed).", "All of one atom's couplings add up to: Ce +1.87 meV. In such a sum each counts as positive where it favours this order. The model fades them out between 7 and 14 Å, and each sum is of the faded ones, though the chief couplings are given whole. Pairs that the crystal's symmetry relates have different couplings in this order, which no Heisenberg model on a rigid lattice would give. The couplings are therefore averaged, and then add up to: Ce −0.79 meV. In the model, parallel spins lie 2.7 meV per spin below this order, with the structure held.", "Cooled in UppASD, the model ends in another collinear order, 2.7 meV per spin below this order. In that state the Ce–Ce pairs at 4.24 Å that are opposed in this order have a mean cosine of +1.00, and the Ce–Ce pairs at 6.20 Å that are opposed in this order have a mean cosine of +1.00. That is for the averaged couplings. With those that were calculated, a small turn lowers this order's energy markedly, so a canted state or another order may lie lower.", "In a classical Monte Carlo (UppASD) the cooled state orders at 13 K, against 18 K in mean field. That state isn't the collinear order that was calculated. Couplings from small turns may not hold so far from the calculated order, so they suggest only that turning some spins would lower it. The Curie–Weiss temperature is +18 K for these classical spins.", "In our tests this response put near neighbours' couplings up to about 4 meV too far in favour of the order that it started from. With couplings as weak as these, that can decide whether the order is stable, and raise its temperature and its magnons' energies and speeds.", "The remaining notes are on the crystal's structure and ground state.", "Two compounds that might be among its lowest competing phases, Ce₅Po₃ (structure by analogy, space group Pnma, with 32 atoms in its primitive cell) and Ce₇Po₁₂ (structure by analogy, space group P-6, with 19 atoms in its primitive cell), went uncalculated, so the energy above the hull may be too low.", "The magnetic order is undecided, since the states that were compared may fill their orbitals differently."]}, "run_times": {"this_property": ["r²SCAN single point (12 atoms, 48 k-points, spin-polarised, light settings): 71 s on 4 vCPUs (Intel Xeon).", "r²SCAN single point with exchange couplings (12 atoms, 108 k-points, spin-polarised): 5.5 min on 16 vCPUs (Intel Xeon).", "UppASD, classical Heisenberg Monte Carlo temperature scan with the model's ground state (4 spins and 300 couplings per cell, supercells of some thousands of spins): 39 s on 16 vCPUs (AMD EPYC).", "Together these used 1.7 vCPU-hours."]}}